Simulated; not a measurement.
{"formula": "Mg4HgS5", "space_group": "R3m", "property": "point defect", "of": {"defect": "Mg vacancy", "site": ["Mg", "3a", 0, 0, 0]}, "method": {"name": "r²SCAN supercell at one k-point, searched from several starting structures in PBEsol, corrected for its size, and set against HSE06's band edges", "program": "VASP 6.6.1, with our DFT code for the band edges and the permittivity, and pydefect 0.10.1 for the correction", "known_error": "This sort of defect wasn't checked systematically, but donors' levels deeper than 0.1 eV were 0.4 eV from measured ones on average, and anion vacancies' 0.6 eV, and localised holes were up to 0.8 eV too deep; formation energies were 0.5 eV off for Schottky and Frenkel pairs, nearly all in halides, and a like calculation of neutral oxygen vacancies was 0.8 eV off."}, "notes": ["At a charge of 0 or above, the vacancy's holes can bond the anions around it in many ways. So further starting structures brought those anions together, or moved one towards the empty site. The most promising new structures, if any, were also relaxed in r²SCAN, and count where it finds them clearly lower. A still lower one isn't ruled out.", "Only the nearest neighbours are listed, so longer bonds may be left out.", "The remaining notes are on the crystal's structure and ground state.", "The gap in r²SCAN is typically 20 to 30% too narrow, by our tests."], "caution": "Some of these results are doubtful; see the notes after them.", "values": {"host_band_gap_eV": 2.28, "stable_charges": [2, -1, -2], "transition_levels": [{"charges": "+2/-1", "above_valence_band_eV": null, "below_conduction_band_eV": null}, {"charges": "-1/-2", "above_valence_band_eV": 1.17, "below_conduction_band_eV": 1.11, "kind": "hole localised at the defect"}], "formation_energy_with_fermi_level_at_valence_band_top_eV": {"+2": 1.03, "+1": 1.99, "0": 2.4, "-1": 2.87, "-2": 4.04}, "formation_energy_with_fermi_level_in_mid_gap_eV": 1.73, "growth_for_these_energies": {"favours_the_defect": "most", "chemical_potentials_from_elements_at_0_K_eV": {"Mg": -3.35}, "in_equilibrium_with": ["the phases into which the crystal would decompose, in its place", "elemental S", "solid MgS from the Materials Project"]}, "opposite_growth": {"chemical_potentials_from_elements_at_0_K_eV": {"Mg": -2.87}, "in_equilibrium_with": ["the phases into which the crystal would decompose, in its place", "elemental Hg", "solid HgS from the Materials Project", "solid MgS from the Materials Project"], "adds_to_formation_energy_eV": 0.48}, "unpaired_electrons": {"+2": 0, "-1": 1, "-2": 0}, "capture_of_a_carrier": {"charge_before": -1, "captures": "electron", "zero_phonon_line_eV": 1.11, "relaxation_energy_eV": 0.64, "mean_phonon_energy_meV": 35, "huang_rhys_factor": 18.2, "classical_barrier_to_nonradiative_capture_eV": 0.09, "emission_peak_if_radiative_eV": 0.47, "emission_width_at_300_K_eV": 0.46}}, "structure": {"cell": {"a": 4.044, "c": 49.432}, "sites": [["Mg", "3a", 0, 0, 0], ["Mg", "3a", 0, 0, 0.1969], ["Mg", "3a", 0, 0, 0.3988], ["Mg", "3a", 0, 0, 0.7978], ["Hg", "3a", 0, 0, 0.597], ["S", "3a", 0, 0, 0.1472], ["S", "3a", 0, 0, 0.3492], ["S", "3a", 0, 0, 0.5454], ["S", "3a", 0, 0, 0.7482], ["S", "3a", 0, 0, 0.9505]], "relaxed_in": "r²SCAN", "starting_structure": "a calculated one from the Alexandria database"}, "ground_state": {"method": "r²SCAN", "program": "our DFT code", "energy_above_hull_meV_per_atom": 38, "magnetic_order": "none"}, "notes_on_the_results": {"notes": ["Charges from +2 to −2 were calculated, in a supercell of 70 atoms whose images lie 10.7 Å apart. There, at one mean-value k-point, away from Γ, VASP relaxed 38 defect structures with PBEsol, and then, with r²SCAN, the best at each charge that the defect held. A relaxation stops, often at its first step in the second functional, once it is predicted to gain under 4 meV more in the first or 8 meV in the second, and that gain is counted. One that runs out of steps may have up to 50 meV left. The size correction (after Kumagai and Oba) uses a static permittivity of 7.3 to 8.7 by axis. Of three sites it is on the one that is lowest at a charge of −2, by 0.14 and 0.26 eV in PBEsol. Its other charges were started only there, and on another site its levels may differ. Of the four sites that Mg has, only three were calculated.", "Aligned by the mean electrostatic potential, HSE06's valence-band top lies 0.40 eV below r²SCAN's, and its conduction-band bottom 0.17 eV above r²SCAN's, whose gap is 1.72 eV with the supercell's settings. These values leave out spin–orbit coupling, which narrows the ground state's gap by 0.03 eV. Unless it is said below, a deep level stays put while those edges move, so its depth changes by that edge's shift.", "The level (+2/−1) isn't settled, since if the localised hole comes out too deep, it comes out too near the valence band. The crossing (+2/−2) doesn't depend on that, and lies 0.75 eV above the valence-band top. At the level (−1/−2) the hole is localised on a single S (one with 3 Mg neighbours). Its energy is taken from the orbital that it empties, in the distorted cell with that orbital filled, since r²SCAN would spread it out, and moves with the valence-band top from r²SCAN to HSE06.", "At a charge of −2, its 4 nearest S (at first 2.46 Å away) move by up to 0.1 Å outwards and 0.2 Å inwards. At a charge of +2, one S atom nearby moves 2.4 Å, into the empty site, and then has 2 S at 2.11 Å. At a charge of −1 the defect has the localised hole. 82% of its orbital is on one S. The S's 3 bonds to Mg, of 2.37 Å, lengthen by 0.12 Å. The S moves 0.29 Å relative to those neighbours.", "At a charge of 0 it or the atoms near it can rearrange, but the best such structure that was found misses being stable by 0.14 eV where it comes nearest: one S atom nearby moves 3.1 Å, into the empty site, and then has 3 S at 2.29 to 2.57 Å.", "These energies put the crystal 38 meV per atom above its competing phases of other formulas, so it is taken as level with them, which narrows the chemical potentials' range or fixes them.", "At a charge of −1 the defect can capture an electron from the conduction-band bottom, which frees 1.11 eV. The atoms then move, by 3.2 amu^½ Å in mass-weighted distance, and give 0.64 eV to phonons, so the emission peaks at 0.47 eV. Of that relaxation, 0.17 eV is the correction for the cell's size, mostly for the ions' polarisation beyond it. The motion and its forces are only those within the cell. By the forces that set off that motion, the phonons' mean energy is 35 meV, and so the Huang–Rhys factor is 18. That makes the band 0.36 eV wide at half its height in the cold, and 0.46 eV at 300 K. The two states' parabolas cross 0.09 eV up, which is the classical barrier to capture without light. Any error in HSE06's gap passes into these energies. Stiff modes rule the phonons' mean energy, so the Huang–Rhys factor is a lower bound. In our tests in GaN, this method's emission peaks were 0.15 to 0.9 eV too low.", "These numbers aren't settled, and are only for information. Counted from the valence-band top, the runs put the level (+2/−1) at 0.61 eV.", "With the Fermi level less than 0.26 eV below the conduction-band bottom its energy is below zero, so it would form until it had pushed the Fermi level back."]}, "run_times": {"this_property": ["Our DFT code, r²SCAN single point (10 atoms, 49 k-points): 8 s on 4 vCPUs (AMD EPYC).", "Our DFT code, HSE06 single point (10 atoms, 49 k-points): 19 s on 16 vCPUs (Intel Xeon).", "Our DFT code, r²SCAN single point with band energies (10 atoms, 100 k-points, bands at 4 k-points): 6 s on 4 vCPUs (AMD EPYC).", "Our DFT code, r²SCAN DFPT Γ-point phonons, permittivity and Born charges with their ground state (10 atoms, 100 k-points, further k-points of its own for the field's response): 55 s on 16 vCPUs (AMD EPYC).", "pydefect, finite-size charge corrections, 40 runs: 2 to 4 s each on 4 vCPUs, summing to 97 s.", "Its runs, timed or not, include those on the perfect crystal, and any on an element, but not those behind its hull of competing phases."]}}